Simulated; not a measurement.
{"formula": "La2CrO6", "space_group": "C2/c", "property": "relaxed structure and formation energy", "method": {"name": "r²SCAN", "program": "dft", "known_error": "On oxides and halides in our tests, it missed measured formation enthalpies by 0.07 eV per atom and volumes by 1% on average. Its competing phases and elements may have used one too. Put on one zero, their energies agreed within 0.13 meV per atom in nine of ten, but about one magnetic run in fifty ended in another state."}, "notes": ["A learned potential took the relaxation's first steps, and DFT finished it. No distortion of lower symmetry was looked for, except any that an order of spins or orbitals brings, so the crystal may be unstable against one.", "The hull is built from a list of measured and predicted phases of these elements, in the same method. Most of those were relaxed by a learned potential and then loosely by DFT, which in a few left the potential's cell as it was.", "In our tests the cohesive energies of 22 transition metals missed by 0.4 eV per atom on average, and a compound carries its elements' errors in proportion.", "A label such as O1 counts that element's sites, in the structure's order.", "The gap in r²SCAN is typically 20 to 30% too narrow, by our tests."], "structure": {"cell": {"a": 14.443, "b": 4.403, "c": 8.447, "beta": 107.29}, "sites": [["La", "8f", 0.1697, 0.0077, 0.0847], ["Cr", "4e", 0, 0.4581, 0.25], ["O", "8f", 0.0013, 0.2368, 0.4074], ["O", "8f", 0.0978, 0.3329, 0.7976], ["O", "8f", 0.2437, 0.4791, 0.622]], "relaxed_in": "r²SCAN", "before_relaxation": {"source": "a measured one from the Crystallography Open Database", "space_group": "C2/c", "cell": {"a": 14.4, "b": 4.409, "c": 8.472, "beta": 107.36}, "sites": [["La", "8f", 0.1702, 0.0065, 0.0853], ["Cr", "4e", 0, 0.4573, 0.25], ["O", "8f", 0.0009, 0.2328, 0.4083], ["O", "8f", 0.0982, 0.3359, 0.7979], ["O", "8f", 0.2437, 0.4824, 0.622]]}}, "values": {"formation_energy_eV_per_atom": -3.036, "energy_above_hull_meV_per_atom": 0, "cohesive_energy_eV_per_atom": 6.19, "band_gap_eV": 2.26, "gap_is_direct": true, "least_direct_gap_eV": 2.26, "density_g_per_cm3": 5.51, "volume_Å3_per_atom": 14.25, "magnetic_order": "none", "dimensions_of_bonding": 3, "is_polar": false, "nearest_neighbours_Å": {"Cr–O": 1.63, "La–O": 2.37}, "neighbours": {"La": "8 O at 2.37 to 2.77 Å [1 more O at 3.28 Å]", "Cr": "4 O (2 at 1.63 and 2 at 1.64 Å) [CrO₄ tetrahedron]", "O1": "1 Cr at 1.64 Å and 2 La at 2.67 and 2.69 Å", "O2": "1 Cr at 1.63 Å and 2 La at 2.74 and 2.77 Å", "O3": "4 La at 2.37 to 2.48 Å"}, "shortest_distances_of_other_pairs_Å": {"La–Cr": 3.73, "La–La": 3.74}, "lowest_mixture_of_other_formulas": [{"formula": "La2Cr2O9", "space_group": "P-1", "share_of_atoms": 0.722, "formation_energy_eV_per_atom": -2.661, "structure_is_by_analogy": true}, {"formula": "La2O3", "space_group": "P-3m1", "share_of_atoms": 0.278, "formation_energy_eV_per_atom": -3.683, "structure_is_from": "the Materials Project"}], "energy_above_that_mixture_meV_per_atom": -91}, "measured": ["Measured at an unlisted temperature: a = 14.400 Å, b = 4.409 Å, c = 8.472 Å and β = 107.36° (Charkin et al., Inorganic Chemistry, 2008; COD 4304121). The relaxed volume is 0.1% smaller. In the measured cell, the relaxed fractional coordinates put every atom within 0.03 Å of its measured place.", "Measured: band gap 2.39 eV (powder, diffuse reflectance absorption edge).", "Measured: volume 14.26 Å³/atom (diffraction)."], "notes_on_the_results": {"notes": ["Through its 8 O, La shares edges with 7 La, and corners with 2 La and 4 Cr. Through its 4 O, Cr shares corners with 8 La.", "The formation energy is relative to double hcp La, antiferromagnetic bcc Cr and O₂ molecules.", "Learned potentials relaxed some other structures of this formula and put them higher, and DFT didn't calculate them. The nearest is in space group R-3, and is estimated to lie about 255 meV per atom higher.", "The relaxed crystal is itself among the listed phases, one from the Materials Project, and the Materials Project or the COD lists a sample in its space group.", "No moments survive from a start with parallel spins.", "The band gap is direct, at the zone-boundary point k = (1, 0, 0). The valence bands are as high at a point near k = (0.53, 0.23, −0.35), to within 0.01 eV. Here k is in the reciprocal axes of the conventional cell."]}, "run_times": {"relaxation_and_ground_state": ["r²SCAN single point (18 atoms, 36 k-points, spin-polarised): 30 s on 4 vCPUs (Intel Xeon).", "r²SCAN single point (18 atoms, 144 k-points): 9 s on 16 vCPUs (AMD EPYC).", "r²SCAN relaxation (18 atoms, 36 k-points, 6 steps): 7 s on 16 vCPUs (AMD EPYC).", "r²SCAN single point with band energies, 2 runs (18 atoms, 36 k-points): 8 s (bands at 40 k-points) and 10 s (bands at 98 k-points) on 16 vCPUs (AMD EPYC).", "r²SCAN single point with band energies (18 atoms, 36 k-points, bands at 30 k-points): 14 s on 4 vCPUs (AMD EPYC).", "Together these used 12 vCPU-minutes."]}}